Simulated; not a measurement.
{"formula": "MgHg2S3", "space_group": "Imm2", "property": "point defect", "of": {"defect": "interstitial H"}, "method": {"name": "r²SCAN+rVV10 supercell at one k-point, searched from several starting structures in PBEsol, corrected for its size, and set against HSE06's band edges", "program": "VASP 6.6.1, with our DFT code for the band edges and the permittivity, and pydefect 0.10.1 for the correction", "known_error": "Hydrogen's levels were 0.07 eV from measured ones on average in eight semiconductors; formation energies were 0.5 eV off for Schottky and Frenkel pairs, nearly all in halides, and a like calculation of neutral oxygen vacancies was 0.8 eV off."}, "notes": ["Charges from +1 to −1 were calculated, in a supercell of 48 atoms whose images lie 10.1 Å apart. There, at one mean-value k-point, away from Γ, VASP relaxed 13 defect structures with PBEsol, and then, with r²SCAN+rVV10, the best at each charge that the defect held. A relaxation stops, often at its first step in the second functional, once it is predicted to gain under 4 meV more in the first or 8 meV in the second, and that gain is counted. One that runs out of steps may have up to 50 meV left. The size correction (after Kumagai and Oba) uses a static permittivity of 13.0 to 15.6 by axis.", "Only its likeliest places were calculated, so a lower one may have been missed. Only the nearest neighbours are listed, so longer bonds may be left out.", "The remaining notes are on the crystal's structure and ground state.", "Without spin–orbit coupling, a narrow gap in r²SCAN+rVV10 of a compound of Sb, Te, Hg or Tl can be too wide as well as too narrow."], "caution": "Some of these results are doubtful; see the notes after them.", "values": {"host_band_gap_eV": 1.54, "stable_charges": [1, 0], "transition_levels": [{"charges": "+1/0", "above_valence_band_eV": 1.53, "below_conduction_band_eV": 0.01, "kind": "shallow donor"}], "formation_energy_with_fermi_level_at_valence_band_top_eV": {"+1": -0.03, "0": 1.5}, "formation_energy_with_fermi_level_in_mid_gap_eV": 0.74, "growth_for_these_energies": {"favours_the_defect": "most", "chemical_potentials_from_elements_at_0_K_eV": {"H": -0.71}, "in_equilibrium_with": ["H₂ gas at 1000 K and 1 bar"]}}, "structure": {"cell": {"a": 4.125, "b": 12.313, "c": 5.781}, "sites": [["Mg", "2a", 0, 0, 0], ["Hg", "4d", 0, 0.3348, 0.0057], ["S", "2b", 0, 0.5, 0.2739], ["S", "4d", 0, 0.161, 0.2455]], "relaxed_in": "r²SCAN+rVV10", "starting_structure": "a calculated one from the Alexandria database"}, "ground_state": {"method": "r²SCAN+rVV10", "program": "our DFT code", "energy_above_hull_meV_per_atom": 54, "magnetic_order": "none"}, "notes_on_the_results": {"notes": ["Aligned by the mean electrostatic potential, HSE06's valence-band top lies 0.36 eV below r²SCAN+rVV10's, and its conduction-band bottom 0.25 eV above r²SCAN+rVV10's, whose gap is 0.93 eV with the supercell's settings. These values leave out spin–orbit coupling, which narrows the ground state's gap by 0.02 eV. Unless it is said below, a deep level stays put while those edges move, so its depth changes by that edge's shift.", "The level (+1/0) is shallow: no deeper state of its electron was found by a search that began in PBEsol, and a hydrogen-like model with a calculated band mass of 0.15 free-electron masses binds it by roughly 0.01 eV.", "At a charge of +1, it has 1 S at 1.36 Å, and one Hg atom has moved 0.8 Å away from it.", "With the Fermi level at the valence-band top, the formation energy is 3.89 eV at a charge of −1. By these runs that charge is never stable, and in a larger cell the defect may not keep it.", "H₂ is taken as no richer than at 1000 K and 1 bar, and all else is at 0 K. Steam and hydrogen's other gaseous compounds are counted only as solids at 0 K, so in a crystal that hydrogen reduces easily the true formation energy is higher. With the Fermi level less than 0.03 eV above the valence-band top its energy is below zero, so it would form until it had pushed the Fermi level back.", "Another form of this crystal is 1 meV per atom lower, so this one may be unstable to a distortion that this supercell can't hold."]}, "run_times": {"this_property": ["Our DFT code, r²SCAN single point, 2 runs (6 atoms): 4 s (64 k-points) and 12 s (243 k-points) on 4 vCPUs (Intel Xeon 6975P-C).", "Our DFT code, r²SCAN single point with band energies (6 atoms, 144 k-points, bands at 162 k-points): 7 s on 16 vCPUs (AMD EPYC).", "Our DFT code, r²SCAN single point with band energies (6 atoms, 144 k-points, bands at 4 k-points): 7 s on 4 vCPUs (Intel Xeon Platinum 8488C).", "Our DFT code, HSE06 single point (6 atoms, 135 k-points): 48 s on 16 vCPUs (AMD EPYC).", "Our DFT code, r²SCAN single point with band energies (6 atoms, 135 k-points, bands at 4 k-points): 10 s on 4 vCPUs (AMD EPYC).", "Our DFT code, r²SCAN DFPT Γ-point phonons, permittivity and Born charges with their ground state (6 atoms, 144 k-points, 972-point k-mesh for the density and further k-points of its own for the field's response): 58 s on 16 vCPUs (AMD EPYC).", "pydefect, finite-size charge corrections, 13 runs: 2 to 3 s each on 4 vCPUs (AMD EPYC), summing to 36 s.", "Its runs, timed or not, include those on the perfect crystal, and any on an element, but not those behind its hull of competing phases."]}}